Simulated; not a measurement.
{"formula": "KCoSbF6", "space_group": "P3", "property": "magnetic ground state among collinear orders", "method": {"name": "r²SCAN+U (U = 2.3 eV on Co)", "program": "dft", "known_error": "On oxides and halides with a U in our tests, it told rightly whether a magnet has a net moment or is an antiferromagnet in 158 of 184, missed measured ordered moments by 0.3 μB on average, and gave an order to 10 of 11 that really have none. Its competing phases and elements may have used any of our builds. Put on one zero, their energies agreed within 0.13 meV per atom in nine of ten, but about one magnetic run in fifty ended in another state."}, "notes": ["The moments are spins alone, and a site's is that within a sphere whose radius is about 0.4 of its atom's shortest bond.", "A label such as F1 counts that element's sites, in the structure's order.", "The values with spin–orbit coupling rest on a further run, with no atom moved and the spins started along c. All the others leave it out.", "In our tests on five chlorides and bromides, the gap in r²SCAN with a U was up to 1.5 eV too narrow. We have tested no fluoride, whose gap may be several eV too narrow."], "caution": "Some of these results are doubtful; see the notes after them.", "structure": {"cell": {"a": 5.795, "c": 4.605}, "sites": [["K", "1a", 0, 0, 0], ["Co", "1b", "1/3", "2/3", 0.3816], ["Sb", "1c", "2/3", "1/3", 0.4722], ["F", "3d", 0.063, 0.333, 0.5763], ["F", "3d", 0.4445, 0.405, 0.1727]], "relaxed_in": "r²SCAN+U (U = 2.3 eV on Co)", "starting_structure": "a calculated one from the Alexandria database"}, "values": {"magnetic_order": "ferromagnetic", "kind_of_order_is_decided_in_this_method": false, "net_moment_μB_per_formula_unit": 3.0, "magnetisation_T": 0.26, "site_moments_μB": {"Co": 2.61, "F1": 0.04}, "with_spin_orbit": {"sizes_of_spin_moments_μB": {"Co": 2.61}, "net_spin_moment_μB_per_formula_unit": 3.0}, "without_it_on_the_same_k_points": {"sizes_of_spin_moments_μB": {"Co": 2.61}, "net_spin_moment_μB_per_formula_unit": 3.0}}, "ground_state": {"method": "r²SCAN+U", "program": "dft", "energy_above_hull_meV_per_atom": 77}, "notes_on_the_results": {"notes": ["The lowest orders that were compared lie within 1 meV per magnetic atom of each other, so in this method the crystal would order only below about 10 K, if at all, unless other pairs of spins couple more strongly.", "The magnetic order is undecided, since the lowest states are too close to rank with confidence. One of them has opposed spins and no net moment, and the values are for another.", "This is the lowest state found from ten collinear starts. With the full k-points, and relaxed only where that promised a gain, the best other state, in which the share of Co–Co pairs that are opposed is all at 4.61 Å and 2/3 at 5.79 Å, lies within 0.1 meV per Co of it. The gap depends on the order: in r²SCAN+U and on the same k-points, another state, with opposed spins and no net moment, has a gap that is 0.18 eV wider.", "The electrons with a U may settle in several states, and this is the lowest that a search found in this cell."]}}